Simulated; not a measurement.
{"series": "The (201)[010] symmetric tilt boundary in rutile crystals", "what_changes": "the crystal", "about": "These values are gathered from the members' own records, and the series may have further members that aren't given here. A pair of members is compared in the methods that have both. The methods disagree on it if two put it in opposite orders, each by more than any stated margin, and it's otherwise too close to tell if one is within that margin. Signs are counted likewise. A percentage is null where the mean size is within the margin. Agreement between methods doesn't show that they're right.", "quantities": [{"quantity": "the boundary's energy, in J/m²", "methods_and_checks": [{"for": ["IrO2"], "about": "DFT at 0 K in the DFT code, on the lowest form that a search with potentials found, but for any that was set aside. The boundary has the crystal's own composition. The parted faces keep the boundary's repeat, with no larger reconstruction, and may keep part of the boundary. A larger repeat or a further search may find a weaker cut. Our energies of conducting compounds' boundaries have no lab check, as we found no usable measurement."}, {"for": ["SnO2", "TiO2"], "about": "DFT at 0 K in the DFT code, on the lowest form that a search with potentials found, but for any that was set aside. r²SCAN relaxed it, and HSE06 and PBEsol are single points, scaled to their own bulk volumes. The boundary has the crystal's own composition. The parted faces keep the boundary's repeat, with no larger reconstruction, and may keep part of the boundary. A larger repeat or a further search may find a weaker cut. Too few measurements could be compared to pass or fail our energies of oxides' boundaries. The mean error of r²SCAN was 0.83 J/m² for 2 loosely measured polycrystals, MgO and Al₂O₃ (45% of their size). Two or three ordered boundaries stood for each."}], "members": [{"member": "IrO2"}, {"member": "SnO2", "note": "The grains are distorted even in their middles (an atom's neighbours lie up to 0.16 Å from their places), so the two boundaries interact. ", "r²SCAN": 1.957, "HSE06": 1.986, "PBEsol": 1.742}, {"member": "TiO2", "note": "In our r²SCAN runs a stack of (101) twins, which is the α-PbO₂ structure, lies below rutile, so a boundary can gain by growing it.", "r²SCAN": 1.104, "HSE06": 1.015, "PBEsol": 1.003}]}, {"quantity": "the work of separation, in J/m²", "methods_and_checks": [{"for": ["IrO2"], "about": "DFT at 0 K in the DFT code, on the lowest form that a search with potentials found, but for any that was set aside. The boundary has the crystal's own composition. The parted faces keep the boundary's repeat, with no larger reconstruction, and may keep part of the boundary. A larger repeat or a further search may find a weaker cut. Our energies of conducting compounds' boundaries have no lab check, as we found no usable measurement."}, {"for": ["SnO2", "TiO2"], "about": "DFT at 0 K in the DFT code, on the lowest form that a search with potentials found, but for any that was set aside. r²SCAN relaxed it, and HSE06 and PBEsol are single points, scaled to their own bulk volumes. The boundary has the crystal's own composition. The parted faces keep the boundary's repeat, with no larger reconstruction, and may keep part of the boundary. A larger repeat or a further search may find a weaker cut. Too few measurements could be compared to pass or fail our energies of oxides' boundaries. The mean error of r²SCAN was 0.83 J/m² for 2 loosely measured polycrystals, MgO and Al₂O₃ (45% of their size). Two or three ordered boundaries stood for each."}], "members": [{"member": "IrO2"}, {"member": "SnO2", "note": "The grains are distorted even in their middles (an atom's neighbours lie up to 0.16 Å from their places), so the two boundaries interact. ", "r²SCAN": 1.61, "HSE06": 1.3, "PBEsol": 1.45}, {"member": "TiO2", "note": "In our r²SCAN runs a stack of (101) twins, which is the α-PbO₂ structure, lies below rutile, so a boundary can gain by growing it.", "r²SCAN": 1.21, "HSE06": 1.02, "PBEsol": 1.06}]}, {"quantity": "the excess volume, in Å³/Å²", "methods_and_checks": [{"for": ["IrO2"], "about": "DFT at 0 K in the DFT code, on the lowest form that a search with potentials found, but for any that was set aside. The boundary has the crystal's own composition. The parted faces keep the boundary's repeat, with no larger reconstruction, and may keep part of the boundary. A larger repeat or a further search may find a weaker cut. Our energies of conducting compounds' boundaries have no lab check, as we found no usable measurement."}, {"for": ["SnO2", "TiO2"], "about": "DFT at 0 K in the DFT code, on the lowest form that a search with potentials found, but for any that was set aside. r²SCAN relaxed it, and HSE06 and PBEsol are single points, scaled to their own bulk volumes. The boundary has the crystal's own composition. The parted faces keep the boundary's repeat, with no larger reconstruction, and may keep part of the boundary. A larger repeat or a further search may find a weaker cut. Too few measurements could be compared to pass or fail our energies of oxides' boundaries. The mean error of r²SCAN was 0.83 J/m² for 2 loosely measured polycrystals, MgO and Al₂O₃ (45% of their size). Two or three ordered boundaries stood for each."}], "members": [{"member": "IrO2"}, {"member": "SnO2", "note": "The grains are distorted even in their middles (an atom's neighbours lie up to 0.16 Å from their places), so the two boundaries interact. ", "r²SCAN": 0.15}, {"member": "TiO2", "note": "In our r²SCAN runs a stack of (101) twins, which is the α-PbO₂ structure, lies below rutile, so a boundary can gain by growing it.", "r²SCAN": 0.63}]}]}